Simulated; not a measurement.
{"formula": "C12H13Br2N3Pd", "space_group": "P-1", "property": "effective masses", "method": {"name": "r²SCAN+rVV10 without spin–orbit coupling or phonons, as the bare bands' conductivity masses, averaged over each edge's carriers at 300 K", "program": "The DFT code and BoltzTraP2 26.3.1"}, "notes": ["A carrier's mass is the harmonic mean over directions.", "The distance to the next band is the least at one k-point, among the states within 0.1 eV of the edge.", "A density-of-states mass gives the effective density of states at 300 K, and can lie under the conductivity mass where a band isn't parabolic.", "Values are capped at 50 mₑ. A heavier mass is only rough, and the interpolation's noise can make it far too light.", "Coordinates of k are in the reciprocal axes of the conventional cell.", "The remaining notes are on the crystal's structure and ground state.", "In a crystal of molecules, the gap in r²SCAN+rVV10 was typically 35 to 45% narrower than by G₀W₀ in our tests."], "caution": "Some of these results are doubtful; see the notes after them.", "values": {"electron_mass_mₑ": 3.5, "electron_masses_by_direction_mₑ": {"along b": 1.2, "at 11° from the normal to the ab plane": "over 50", "at 11° from a": "over 50"}, "electron_density_of_states_mass_mₑ": 8.2, "effective_density_of_conduction_states_at_300_K_per_cm3": 5.8e+20, "conduction_bottom_at": "zone-boundary point k = (0.5, 0.5, 0.5)", "distance_to_the_next_conduction_band_eV": 0.02, "hole_mass_mₑ": 17, "hole_masses_by_direction_mₑ": {"at 4° from [1−10]": 8.9, "at 13° from the normal to the ab plane": 24, "at 14° from [110]": "over 50"}, "hole_density_of_states_mass_mₑ": 12, "effective_density_of_valence_states_at_300_K_per_cm3": 9.9e+20, "valence_top_at": "near k = (0.33, 0.33, 0.22)", "distance_to_the_next_valence_band_eV": 0.0}, "structure": {"cell": {"a": 7.676, "b": 9.176, "c": 9.872, "alpha": 81.61, "beta": 78.13, "gamma": 86.04}, "sites": [["N", "2i", 0.0815, 0.2932, 0.2052], ["N", "2i", 0.2551, 0.2517, 0.0141], ["N", "2i", 0.3842, 0.4316, 0.8471], ["H", "2i", 0.0128, 0.0685, 0.2835], ["H", "2i", 0.0543, 0.6406, 0.4558], ["H", "2i", 0.0392, 0.5223, 0.7116], ["H", "2i", 0.1631, 0.6832, 0.6665], ["H", "2i", 0.2353, 0.0135, 0.038], ["H", "2i", 0.2268, 0.2404, 0.573], ["H", "2i", 0.2191, 0.8876, 0.4222], ["H", "2i", 0.2887, 0.2232, 0.3836], ["H", "2i", 0.3548, 0.5781, 0.4676], ["H", "2i", 0.3798, 0.8499, 0.5284], ["H", "2i", 0.4238, 0.0652, 0.838], ["H", "2i", 0.4129, 0.9917, 0.383], ["H", "2i", 0.5001, 0.4062, 0.3042], ["Pd", "2i", 0.2515, 0.5608, 0.9925], ["C", "2i", 0.0295, 0.6414, 0.6796], ["C", "2i", 0.0372, 0.3251, 0.4538], ["C", "2i", 0.0893, 0.1421, 0.2014], ["C", "2i", 0.1824, 0.363, 0.0893], ["C", "2i", 0.1926, 0.2593, 0.4705], ["C", "2i", 0.1985, 0.1152, 0.0813], ["C", "2i", 0.3643, 0.2862, 0.8846], ["C", "2i", 0.3625, 0.8821, 0.4206], ["C", "2i", 0.4437, 0.1812, 0.8019], ["C", "2i", 0.434, 0.6216, 0.3678], ["C", "2i", 0.4526, 0.773, 0.3282], ["C", "2i", 0.4852, 0.4761, 0.7217], ["Br", "2i", 0.0881, 0.7112, 0.1651], ["Br", "2i", 0.3616, 0.7938, 0.8438]], "relaxed_in": "r²SCAN+rVV10", "starting_structure": "a measured one from the Crystallography Open Database"}, "ground_state": {"method": "r²SCAN+rVV10", "program": "dft", "energy_above_hull_meV_per_atom": 235, "magnetic_order": "none"}, "notes_on_the_results": {"notes": ["Electrons, whose edge lies at the zone-boundary point k = (0.5, 0.5, 0.5): 1.18 mₑ along b, 170 at 11° from the normal to the ab plane and 390 at 11° from a, with a harmonic mean of 3.50. Their density-of-states mass, with all bands and valleys, is 8.16 mₑ. At the edge's own wavevector, the next band lies 0.05 eV higher. Among the states within 0.1 eV of the edge, that vertical distance falls to about 0.02 eV.", "Holes, whose edge lies at a point near k = (0.33, 0.33, 0.22): 8.87 mₑ at 4° from [1−10], 23.8 at 13° from the normal to the ab plane and 54 at 14° from [110], with a harmonic mean of 17.3. Their density-of-states mass, with all bands and valleys, is 11.6 mₑ. At the edge's own wavevector, the next band lies 0.16 eV lower. Among the states within 0.1 eV of the edge, that vertical distance falls to zero.", "With spin–orbit coupling the valence top is at Γ, so the holes' masses may differ from these."], "on_the_method": {"known_error": "We have no test on crystals of molecules or on bands as narrow as its electrons' and holes', whose masses depend strongly on the functional, and whose real carriers often hop as small polarons."}}, "run_times": {"this_property": ["r²SCAN+rVV10 single point with band energies, 6 runs (62 atoms, 18 k-points): from 15 s (bands at 2 k-points) to 83 s (bands at 320 k-points) on 16 vCPUs (AMD EPYC), summing to 4.5 min.", "BoltzTraP2, band interpolation and Boltzmann transport (62 atoms, 12 bands, 584 irreducible k-points): 8 s on 4 vCPUs (AMD EPYC).", "Together these used 73 vCPU-minutes."]}}